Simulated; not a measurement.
{"fragment": "cyclo[CH2CH2CHCHCH2CHCHCH]", "formula": "C8H11", "face": "Cu(111)", "about": "Part of a network of reactions for the thermal atomic layer deposition of Cu on itself. The slab was cut from the crystal at rev-vdW-DF2's lattice (a = 3.608 Å), and is 6.2 Å thick, with its lowest 50% of atoms held. In rev-vdW-DF2's tests of this slab with Cl, CO and an adatom, a finer k-mesh than the energies' moved an energy of adsorption by up to 0.02 eV (1.4%), a wider cell (where the site was the same) by 0.03 eV (2.2%), and more held layers by 0.04 eV (3.0%), where the percentages are of those energies' mean size.", "method": "Plane-wave PAW DFT. rev-vdW-DF2 made the structures and vibrations, from starts that learned potentials proposed, and r²SCAN+rVV10, optB88-vdW and RPBE are single points on those structures. optB88-vdW is close kin to rev-vdW-DF2, so their agreement shows little, and RPBE has no dispersion, so it binds large fragments too weakly. A star marks what is adsorbed. Each fragment is alone in its cell on a clean face, where a film that grows is crowded and rough. Energies are electronic, with no zero-point energy unless they say so. The slab is Cu64, with its lowest 32 atoms held, in a cell of 0.90 nm² by 25 Å, with a dipole correction. Its k-mesh is 2×2 shifted for structures and 4×4 shifted for energies, which are extrapolated from a Gaussian smearing of 0.2 eV. Each energy had a search for lower electronic states. rev-vdW-DF2's also tested for a magnet, and the other methods have spin only where it found one. Free molecules and solids were relaxed in rev-vdW-DF2 too, in cells and meshes of their own, and each method has one cutoff for them and the slab. Atoms count as bonded within 1.22 times the sum of their covalent radii plus 0.1 Å, and hollows of different stacking aren't told apart. Wavenumbers are with the slab held still, so by the reduced mass the stretch of a bond to one of its atoms is too low, by up to about half where that atom is much the lighter.", "search": "The learned potential PET-MAD relaxed 112 starts, which were made by docking it at random sites. It then tried 96 changes to the lowest. Another learned potential relaxed 144 more starts. DFT relaxed 3 of the proposed structures.", "known_errors": ["Against 9 binding energies of H, O and small molecules on Ru, Rh and Ir, derived from measurements, the mean absolute error was 0.33 eV (29% of the mean size) in rev-vdW-DF2, 0.49 (43%) in r²SCAN+rVV10, 0.33 (29%) in optB88-vdW and 0.29 (25%) in RPBE. In rev-vdW-DF2, all of them were too strong. RPBE's error is mostly that of NH₃ and two alkanes, which it binds too weakly or not at all. In rev-vdW-DF2, 7 differences between them of over 0.2 eV (0.61 on average) were 25% off, and 100% had the right sign. So rev-vdW-DF2 missed our pass mark (0.2 eV and 25%, with differences under 50% off and 85% right in sign). Trends between faces are barely tested. No measured case had a halogen, a precursor or a large ligand, or was on Mo or a compound.", "A random 75 early fragments were searched again, about three times as hard and from another seed. In rev-vdW-DF2 that found a state over 0.1 eV lower (3% of a mean formation energy) in 6 of them, by at most 0.8 eV. The larger ones among them had had about 50 to 65 starts on PET-MAD, where later ones have 112."], "first_starts_that_became_something_else_on_PET-MAD": {"[CH]1[CH][CH]2[CH2][CH2][CH][CH]2[CH2]1*": 2, "[CH]1[CH][CH]2[CH2][CH]2[CH][CH2][CH2]1*": 2}, "formation_energy_eV": {"reaction": "8 CH4(g) → cyclo[CH2CH2CHCHCH2CHCHCH]* + 10.5 H2(g)", "rev-vdW-DF2": 8.1, "r²SCAN+rVV10": 8.82, "optB88-vdW": 7.98, "RPBE": 10.54, "range": "2.56 eV, 29% of their mean size (0.84 eV without RPBE)", "signs": "agree"}, "in_rev-vdW-DF2": {"bonded": "C to 1 Cu (×2)", "bonds_to_the_slab_Å": {"C3–Cu(s)": [2.11], "C18–Cu(s)": [2.16]}, "own_bonds_Å": {"C1–C3": 1.43, "C3–C5": 1.53, "C5–C8": 1.51, "C8–C10": 1.34, "C10–C12": 1.5, "C12–C15": 1.54, "C1–C18": 1.41, "C15–C18": 1.52}, "bader_charge_e": -0.21, "bader_charges_e": {"C1": -0.09, "C3": -0.13, "C5": 0.05, "C8": -0.04, "C10": -0.04, "C12": 0.05, "C15": 0.05, "C18": -0.13}, "work_function_eV": {"clean": 5.02, "with_it": 4.18}, "d_band_centre_of_the_bonded_atoms_when_clean_eV": -2.44, "largest_move_of_a_slab_atom_Å": 0.17, "wavenumbers_cm-1": "33 47 54 103 117 154 164 273 297 305 326 399 508 544 634 686 696 742 772 805 826 865 887 945 951 966 984 1016 1062 1112 1126 1185 1209 1227 1251 1264 1289 1333 1342 1379 1390 1407 1414 1439 1456 1649 2890 2895 2913 2925 2933 2959 2981 2994 3003 3021 3048", "poses_and_their_eV_above_it_on_the_structures_mesh": [["C to 1 Cu (×2)", 0.0], ["C to 1 Cu (×2)", 0.09]], "structure_Å": "C1 0.00 0.00 2.19; H2 -0.96 0.54 2.11; C3 -0.12 -1.42 2.24; H4 -1.15 -1.74 2.47; C5 0.93 -2.27 2.94; H6 1.92 -2.16 2.46; H7 0.67 -3.33 2.81; C8 0.99 -1.95 4.42; H9 0.46 -2.65 5.06; C10 1.57 -0.90 5.02; H11 1.48 -0.86 6.11; C12 2.37 0.25 4.47; H13 1.96 1.18 4.91; H14 3.40 0.17 4.87; C15 2.46 0.43 2.94; H16 3.18 1.24 2.74; H17 2.89 -0.47 2.48; C18 1.13 0.83 2.32; H19 0.88 1.89 2.47; Cu(s) -0.16 -1.60 0.14; Cu(s) 1.15 0.71 0.16"}, "run_times": ["a search for a fragment's poses with the learned potential PET-MAD (83 atoms): 756 s on 16 vCPUs (Intel Xeon).", "relaxations with a learned potential, and not DFT (83 atoms): 26 s on one shared H100.", "rev-vdW-DF2 relaxation of a slab, 4 runs (64 to 83 atoms): 33 to 342 s each on 16 vCPUs (AMD EPYC, Intel Xeon).", "rev-vdW-DF2 single point on a slab, with a search for lower electronic states, 3 runs (64 to 83 atoms): 22 to 705 s each on 16 vCPUs (AMD EPYC, Intel Xeon).", "r²SCAN+rVV10 single point on a slab, with a search for lower electronic states, 2 runs (64 to 83 atoms): 210 to 983 s each on 16 vCPUs (AMD EPYC, Intel Xeon).", "optB88-vdW single point on a slab, with a search for lower electronic states, 2 runs (64 to 83 atoms): 73 to 271 s each on 16 vCPUs (Intel Xeon).", "RPBE single point on a slab, with a search for lower electronic states, 2 runs (64 to 83 atoms): 50 to 51 s each on 16 vCPUs (AMD EPYC).", "rev-vdW-DF2 force constants of an adsorbate by finite differences in the DFT code, 4 runs (83 atoms): 469 to 1,692 s each on 16 vCPUs (AMD EPYC, Intel Xeon)."]}